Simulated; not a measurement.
{"formula": "NiSO4", "space_group": "Cmcm", "property": "relaxed structure and ground state", "method": {"name": "rVV10", "program": "VASP 6.6.1", "in_general": "The crystal is relaxed with density functional theory in VASP, a plane-wave PAW code, using rVV10, a nonlocal van der Waals functional, with spin. DFT starts from a learned potential's guess (PET-MAD or PET-OMat) where that lies near the starting structure, and from the starting structure too where the guess goes far. A few collinear magnetic orders are tried wherever a moment survives, and the relaxation keeps the starting symmetry unless such an order lowers it. All this is at 0 K, for perfectly ordered crystals, without zero-point energy, spin–orbit coupling or a Hubbard U. VASP gives the energies, forces and stresses, and our own optimiser moves the atoms and the cell, with the stress corrected for the finite cutoff.", "caveats": ["This functional's exchange is a GGA's, which makes a magnetic insulator's gap far too narrow, or closes it. In our test rev-vdW-DF2 gave NiCl₂ 1.0 eV, where HSE06 gave 4.2."]}, "notes": ["This functional's exchange is a GGA's, which makes a magnetic insulator's gap far too narrow, or closes it. In our test rev-vdW-DF2 gave NiCl₂ 1.0 eV, where HSE06 gave 4.2."], "caution": "Some of these results are doubtful; see the notes after them.", "structure": {"cell": {"a": 5.218, "b": 7.908, "c": 6.358}, "sites": [["Ni", "4a", 0, 0, 0], ["S", "4c", 0, 0.3526, 0.25], ["O", "8f", 0, 0.2534, 0.0535], ["O", "8g", 0.2369, 0.468, 0.25]], "relaxed_in": "rVV10", "starting_structure": "a measured one from the Crystallography Open Database", "before_relaxation": {"space_group": "Cmcm", "cell": {"a": 5.155, "b": 7.842, "c": 6.338}, "sites": [["Ni", "4a", 0, 0, 0], ["S", "4c", 0, 0.36, 0.25], ["O", "8f", 0, 0.25, 0.05], ["O", "8g", 0.25, 0.48, 0.25]]}}, "values": {"volume_Å3_per_atom": 10.93, "density_g_per_cm3": 3.92, "formation_energy_eV_per_atom": -1.212, "band_gap_eV": 1.41, "least_direct_gap_eV": 1.58, "magnetic_order": "antiferromagnetic", "net_spin_moment_μB_per_formula_unit": 0.0, "largest_atomic_spin_moment_μB": 1.59}, "measured": ["Measured at an unlisted temperature: a = 5.155 Å, b = 7.842 Å and c = 6.338 Å (Dimaras, Acta Crystallographica 10, 313, 1957; COD 2310561). The relaxed volume is 2.4% larger. In the measured cell, the relaxed fractional coordinates put every atom within 0.12 Å of its measured place. One S atom's 4 nearest O in the measured crystal lie at a mean of 1.56 Å, and in the relaxed one the same atoms lie at a mean of 1.51 Å. Either the calculation or the measurement may be at fault, since published coordinates are often much less sure than the cell."], "notes_on_the_results": {"notes": ["Relaxed NiSO₄: space group Cmcm, 12 atoms in the primitive cell, 10.93 Å³ per atom, 3.92 g/cm³", "Neighbours: Ni has 6 O (2 at 2.03 and 4 at 2.12 Å) [NiO₆ octahedron, angles 81 to 99°]. S has 4 O (2 at 1.47 and 2 at 1.54 Å). O1 has 1 S at 1.47 Å and 1 Ni at 2.03 Å (S–O–Ni 132°). O2 has 1 S at 1.54 Å and 2 Ni at 2.12 Å. The shortest Ni–Ni distance is 3.18 Å.", "DFT ends in this structure both from the starting structure and from a learned potential's guess.", "Formation energy: −1.212 eV per atom, from ferromagnetic fcc Ni (space group Fm-3m), orthorhombic S₈ (space group Fddd) and O₂ molecules.", "Magnetism: antiferromagnetic, with no net moment. Spins are opposed in all of the Ni–Ni pairs at 3.18 Å. The spins form alternating (001) layers, 3.2 Å apart. The moments within atomic spheres, whose radii are about 0.4 of each atom's shortest bond and so grow with it, are Ni ±1.59 μB.", "This is the lowest state found from ten collinear starts. On the structure relaxed from parallel spins, rougher runs with fewer k-points give the states these energies in meV per Ni, by the share of Ni–Ni pairs that are opposed: none at 3.18 Å and all at 4.74 Å, −32; this order (all at 3.18 Å and none at 4.74 Å), −31; all at 3.18 Å and half at 4.74 Å, −29; half at 3.18 Å and half at 4.74 Å, −26; parallel, 0. With each relaxed and with the full k-points, this state lies 32 meV per Ni below parallel spins. The order that is lowest in the list has no final run to set against this one, so the pattern of the opposed spins is in doubt. The list leaves out further states, from −26 up.", "Band gap (rVV10): 1.41 eV, indirect, from the zone-boundary point k = (0, 1, 0) to the zone-boundary point k = (0.5, 0.5, 0.5). The least direct gap is 1.58 eV, at a point near k = (0.52, 0.4, 0.17). Here k is in the reciprocal axes of the conventional cell."], "on_the_method": {"caveats": ["The order that is lowest in the list has no final run to set against this one, so the pattern of the opposed spins is in doubt."]}}, "run_times": {"this_calculation": ["VASP, rVV10 single point, 10 runs (12 atoms): from 24 s (45 k-points, light settings) to 2.2 min (144 k-points, spin-polarised) on 16 vCPUs, summing to 10 min.", "VASP, rVV10 single point, 7 runs (24 atoms, spin-polarised, light settings): from 55 s (24 k-points) to 2.1 min (32 k-points) on 32 vCPUs, summing to 10 min.", "The learned potential PET-OMat, finite-difference Hessian to precondition DFT's relaxation, 3 runs (12 atoms): 7 to 12 s each on 4 vCPUs (AMD EPYC), summing to 29 s.", "VASP, rVV10 relaxation, 3 runs (12 atoms, spin-polarised): from 2.4 min (45 k-points, 3 steps) to 4.3 min (48 k-points, 5 steps) on 16 vCPUs, summing to 9.6 min.", "VASP, rVV10 single point with band energies (12 atoms, 144 k-points, bands at 154 k-points, spin-polarised): 4.0 min on 16 vCPUs (AMD EPYC).", "Together these used 12 vCPU-hours."]}}